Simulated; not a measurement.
{"what": "The least recoil energy that knocks SiF off a surface, as in sputtering and in the ion step of plasma atomic layer etching", "surface": "Si(111), with one H on each top Si atom, then modified (H replaced by F: 9 in the cell, or 7.8 per nm²)", "kick": "It's given to the group SiF, led by its Si, along the outward normal. All its atoms get the same velocity, whereas a real collision usually hits one. Of a recoil of the Si alone, only 60% would be the motion of the group as a whole, so its threshold could be quite different.", "series": "Other records change the material, its ending, the modifier, its coverage, the kicked atoms or the angle.", "method": "Born–Oppenheimer molecular dynamics in plane-wave PAW DFT, with r²SCAN in VASP, a cutoff of 400 eV and no dipole correction. It has a shifted 2×2 mesh, Gaussian smearing of 0.08 eV, whose free energy it follows, and the PAW files F, H and Si.", "search": "The kicked atoms are given one common velocity, and the rest start still, at 0 K. Velocity Verlet moves them on VASP's forces, with no thermostat and a time step that keeps each move under about 0.1 Å. As bonds stretch, the electrons are solved again from spin-polarised starts, and a lower state is taken. A trial near the threshold then goes back to about where that state became the lower. The energy that it still gains is added to the outward motion of the kicked atoms and their ligands. A trial ends once the leading atom has turned back, or has come clear, with whatever it carries, by 2.5 Å more than the covalent radii's sum and at least 4 Å, or by 0.8 Å less once it's over the whole slab and pulled by under 0.2 eV/Å. One that does neither in 1.6 ps or 700 steps, or that nears the slab's next image, counts as not leaving. One that is clear counts as leaving if it has energy to spare. That is its kinetic energy along the normal, less the binding that remains and the numerical drift of the total energy, of which a hot molecule, or one with atoms that weren't kicked, is charged only its rise's share. The binding comes from the slab and the fragment calculated apart, each neutral and as it stands. Kicks are tried until one that takes it off and one that doesn't lie within 6%. That assumes that a stronger kick never does less, which can fail where the atom runs into others or can take them with it. Where that seemed likely, a weaker kick was tried too.", "limits": "This is one site and one direction, and counts only the first flight. What leaves is taken to be neutral, and the electrons stay in their lowest state that was found. Their total spin is free to change, which a real flight may be too quick for, and would then cost more. There are no vibrations, which would spread the threshold, and no spin–orbit coupling, which would lower it for a heavy open-shell atom. It isn't the ion energy at which sputtering begins, since an ion passes on only part of its energy, and that has to be turned outwards.", "check_against_measurements": "Three thresholds in r²SCAN were checked against electron-beam damage. A threshold's largest part is the energy to free an atom, which was checked by 24 elements' cohesive energies, without zero-point or spin–orbit terms. In r²SCAN those are a mean of 0.36 eV (6%) off, and the differences between elements 0.51 eV (25%), of which 94% have the right sign. The three thresholds meet the marks that were set beforehand, but those differences miss theirs, of 20%, so a comparison between elemental solids is rough. Si's own cohesive energy is 4.67 eV, 0.2% over its sublimation enthalpy at 298 K (CODATA, 1989). Its bonds to other elements weren't checked.", "slab": "F₉H₉Si₅₄, over 115 Å². The slab was cut from the bulk crystal, with 3 bilayers and an H-capped back. The lowest bilayer and its H are held. The modified layer is the lowest, in r²SCAN+rVV10 in our DFT code, of those that learned potentials proposed after 17,082 trial structures. A plasma leaves a layer that is less ordered, and often thicker. Its lattice is r²SCAN+rVV10's, from our DFT code. Its free atoms were relaxed in r²SCAN in VASP, to a largest force of 0.03 eV/Å.", "threshold_in_r²SCAN": {"eV": 7.3, "between_eV": [7.21, 7.607], "found": "where the spare energy vanishes, by interpolation", "the_Si_leaves_just_above_it_as": "SiF", "ratio_to_the_frozen_removal_energy": 1.2}, "the_kicked_atoms": {"about": "In r²SCAN, before the kick. Bonds are judged by distance, up to 1.25 times the covalent radii's sum, but none is counted between a compound's cations, and only one for an H on a non-metal. Bader's charges scatter by about 0.1 e between like atoms, and divide a bond between the host's own atoms unreliably.", "kicked_mass_Da": 47.1, "depth_of_the_Si_under_the_highest_atom_Å": 1.61, "bonds_to_the_rest_Å": {"Si–Si": [2.34, 2.34, 2.34]}, "bonds_within_the_group_Å": {"Si–F": [1.61]}, "Bader_charges_e": {"the_kicked_Si": 0.78, "the_whole_group": -0.06, "mean_of_the_atoms_that_hold_it": {"Si": 0.06}}, "the_slab's_gap_on_these_k_points_eV": 1.34}, "frozen_removal_energy": {"about": "The energy to take the kicked atoms far away with every atom frozen, theirs and the slab's, as single points on the r²SCAN structure. The slab and the free atoms are each neutral, and each the lowest that a few starting spins led to. The other methods start from r²SCAN's electronic states, and only rVV10 has long-range dispersion. Nothing relaxes, so it's more than a desorption energy.", "eV": {"r²SCAN": 6.08, "r²SCAN+rVV10": 6.26, "PBEsol": 5.89, "RPBE": 5.19, "HSE06": 6.21}, "the_methods": "agree that it costs energy", "spread_eV": 1.07, "spread_%_of_r²SCAN's": 17.6, "moments_in_r²SCAN_μB": {"free SiF": 1, "the slab that is left": 0.0}, "note": "A level of the slab's is partly filled, by the smearing or at only some k-points, so its moment isn't an isolated vacancy's."}, "trials_in_r²SCAN": [{"kick_eV": 7.21, "outcome": "SiF comes clear, but would fall back", "after_fs": 155, "steps_calculated": 55, "highest_rise_of_the_group's_centre_Å": 3.65, "kinetic_energy_along_the_normal_eV": 0.32, "binding_that_remains_eV": 0.36, "spare_eV": -0.11, "gained_by_changes_of_spin_state_eV": 0.04, "drift_of_the_total_energy_%_of_the_kick": 1.4}, {"kick_eV": 7.607, "outcome": "SiF leaves", "after_fs": 125, "steps_calculated": 56, "highest_rise_of_the_group's_centre_Å": 3.69, "kinetic_energy_along_the_normal_eV": 0.89, "binding_that_remains_eV": 0.42, "spare_eV": 0.38, "gained_by_changes_of_spin_state_eV": 0.03, "drift_of_the_total_energy_%_of_the_kick": 1.2}, {"kick_eV": 8.812, "outcome": "SiF leaves", "after_fs": 100, "steps_calculated": 46, "highest_rise_of_the_group's_centre_Å": 3.87, "kinetic_energy_along_the_normal_eV": 2.21, "binding_that_remains_eV": 0.38, "spare_eV": 1.73, "gained_by_changes_of_spin_state_eV": 0.07, "drift_of_the_total_energy_%_of_the_kick": 1.1}], "the_slowest_flight_that_left": {"about": "In r²SCAN, after the kick of 7.607 eV. The rise, the kinetic energy and the pull are along the normal, for the centre of mass of the kicked atoms with any ligands that hung on them, less any that have broken away. Their moment is that within the PAW spheres, which hold only part of it.", "columns": ["fs", "rise_Å", "kinetic_energy_eV", "the_cell's_potential_energy_eV", "pull_back_eV_per_Å", "moment_μB"], "rows": [[9.45, 0.52, 6.7, 0.9, 3.39, 0.0], [20.08, 1.03, 4.58, 2.81, 4.55, 0.0], [33.8, 1.54, 2.56, 4.58, 2.23, 0.2], [50.38, 2.03, 1.9, 5.16, 0.81, 0.08], [68.99, 2.52, 1.46, 5.57, 0.93, 0.1], [91.88, 3.04, 1.11, 6.38, 0.46, 0.17], [114.76, 3.5, 0.94, 6.3, 0.27, 0.22]], "hardest_pull_eV_per_Å": 4.63, "at_a_rise_of_Å": 1.11, "as_SiF_comes_clear": {"angle_from_the_normal_deg": 1, "kinetic_energy_of_its_sideways_motion_eV": 0.0, "kinetic_energy_of_its_rotation_and_vibration_eV": 0.02, "kinetic_energy_of_the_slab_eV": 0.61, "largest_move_of_an_atom_of_the_slab_Å": 0.44}}, "tests_of_the_method": {"The frozen removal energy in r²SCAN on a Γ-centred 3×3 mesh": {"eV": 6.08, "difference_eV": 0.0, "difference_%": 0.0}, "The whole search in r²SCAN with half the time step": {"eV": 7.3, "difference_eV": 0.0, "difference_%": 0.1, "between_eV": [7.092, 7.482]}}, "structure": {"about": "In Å, with atoms counted from 0.", "cell": [[11.531, 0.0, 0.0], [-5.766, 9.986, 0.0], [0.0, 0.0, 24.1]], "symbols": ["Si", "Si", "Si", "Si", "Si", "Si", "Si", "Si", "Si", "Si", "Si", "Si", "Si", "Si", "Si", "Si", "Si", "Si", "H", "H", "H", "H", "H", "H", "H", "H", "H", "Si", "Si", "Si", "Si", "Si", "Si", "Si", "Si", "Si", "Si", "Si", "Si", "F", "F", "F", "Si", "Si", "Si", "Si", "Si", "Si", "Si", "Si", "Si", "Si", "Si", "Si", "F", "F", "F", "Si", "Si", "Si", "Si", "Si", "Si", "Si", "Si", "Si", "Si", "Si", "Si", "F", "F", "F"], "positions": [[1.922, 7.767, 3.496], [5.766, 1.11, 3.496], [3.844, 4.438, 3.496], [5.766, 7.767, 3.496], [9.609, 1.11, 3.496], [7.687, 4.438, 3.496], [-1.922, 7.767, 3.496], [1.922, 1.11, 3.496], [0.0, 4.438, 3.496], [0.0, 6.658, 4.28], [3.844, 0.0, 4.28], [1.922, 3.329, 4.28], [3.844, 6.658, 4.28], [7.687, 0.0, 4.28], [5.766, 3.329, 4.28], [-3.844, 6.658, 4.28], [0.0, 0.0, 4.28], [-1.922, 3.329, 4.28], [1.922, 7.767, 2.0], [5.766, 1.11, 2.0], [3.844, 4.438, 2.0], [5.766, 7.767, 2.0], [9.609, 1.11, 2.0], [7.687, 4.438, 2.0], [-1.922, 7.767, 2.0], [1.922, 1.11, 2.0], [0.0, 4.438, 2.0], [3.843, 6.659, 6.628], [7.687, 0.001, 6.628], [5.765, 3.33, 6.628], [1.922, 5.549, 7.412], [0.0, 8.878, 7.412], [3.843, 2.22, 7.413], [5.765, 5.548, 9.768], [3.843, 8.877, 9.767], [7.687, 2.219, 9.768], [3.843, 4.439, 10.521], [1.922, 7.767, 10.52], [5.766, 1.109, 10.521], [1.922, 7.768, 12.131], [5.765, 1.11, 12.132], [3.844, 4.439, 12.132], [11.53, 0.001, 6.628], [15.374, -6.656, 6.628], [13.452, -3.328, 6.628], [9.609, -1.109, 7.413], [7.687, 2.22, 7.413], [11.531, -4.438, 7.413], [13.452, -1.109, 9.767], [11.531, 2.219, 9.767], [15.374, -4.438, 9.767], [11.531, -2.219, 10.521], [9.609, 1.11, 10.521], [13.453, -5.548, 10.521], [9.609, 1.11, 12.132], [13.453, -5.548, 12.132], [11.53, -2.218, 12.132], [1.921, 3.33, 6.628], [5.765, -3.328, 6.628], [3.843, 0.001, 6.628], [0.0, 2.22, 7.413], [-1.922, 5.549, 7.412], [1.921, -1.109, 7.413], [3.843, 2.219, 9.768], [1.922, 5.548, 9.767], [5.765, -1.109, 9.767], [1.922, 1.11, 10.521], [0.0, 4.438, 10.52], [3.844, -2.219, 10.52], [0.0, 4.439, 12.131], [3.843, -2.219, 12.131], [1.921, 1.11, 12.132]], "held_atoms": [0, 1, 2, 3, 4, 5, 6, 7, 8, 9, 10, 11, 12, 13, 14, 15, 16, 17, 18, 19, 20, 21, 22, 23, 24, 25, 26], "kicked_atoms": [36, 41], "direction_of_the_kick": [0, 0, 1], "moves_of_over_0.2_Å_by_the_end_of_the_trial_at_7.607_eV": {"Si 33": [-0.32, -0.13, 0.27], "Si 36": [-0.11, 0.06, 3.72], "F 41": [0.04, -0.03, 3.66], "Si 63": [-0.04, 0.34, 0.27], "Si 64": [0.29, -0.17, 0.24]}}, "run_times": ["r²SCAN relaxation in VASP (72 atoms): 466 s on 32 vCPUs (AMD EPYC).", "single point in VASP (r²SCAN), 9 runs (70 to 72 atoms): 88 to 402 s each on 32 vCPUs (AMD EPYC, Intel Xeon).", "single points of a free atom or molecule in VASP, in several spin states (r²SCAN), 6 runs (2 atoms): 37 to 64 s each on 16 vCPUs (AMD EPYC, Intel Xeon).", "a leg of a r²SCAN trajectory in VASP, 11 runs (72 atoms): 1,321 to 4,751 s each on 32 vCPUs (AMD EPYC, Intel Xeon).", "single points in VASP (r²SCAN, r²SCAN+rVV10, PBEsol, RPBE), 2 runs (70 to 72 atoms): 177 to 179 s each on 32 vCPUs (AMD EPYC, Intel Xeon).", "single points of a free atom or molecule in VASP, in several spin states (r²SCAN, r²SCAN+rVV10, PBEsol, RPBE) (2 atoms): 93 s on 16 vCPUs (AMD EPYC).", "r²SCAN single point in VASP, with Bader's charges by critic2 (72 atoms): 205 s on 32 vCPUs (AMD EPYC).", "single points in VASP (r²SCAN, HSE06), 2 runs (70 to 72 atoms): 1,113 to 1,427 s each on 32 vCPUs (AMD EPYC).", "single points of a free atom or molecule in VASP, in several spin states (r²SCAN, HSE06) (2 atoms): 59 s on 16 vCPUs (AMD EPYC)."]}